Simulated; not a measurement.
{"fragment": "CH3O", "formula": "CH3O", "covered_by": "acac*, 2 in the cell, or 1.3 a nm²", "abbreviations": {"acac": "acetylacetonate, C5H7O2"}, "face": "Rh(111)", "about": "Part of a network of reactions for the thermal atomic layer deposition of Rh on itself. The slab was cut from the crystal at rev-vdW-DF2's lattice (a = 3.811 Å), and is 6.6 Å thick, with its lowest 50% of atoms held. In rev-vdW-DF2's tests of this slab with Cl, CO and an adatom, a finer k-mesh than the energies' moved an energy of adsorption by up to 0.01 eV (0.6%), a wider cell (where the site was the same) by 0.04 eV (2.1%), and more held layers by 0.06 eV (3.0%), where the percentages are of those energies' mean size. The clean slab has no moment in rev-vdW-DF2, but r²SCAN+rVV10 has a magnetic state that is 3 meV an atom lower, which isn't used.", "method": "Plane-wave PAW DFT in our DFT code. rev-vdW-DF2 made the structures and vibrations, from starts that learned potentials proposed, and r²SCAN+rVV10, optB88-vdW and RPBE are single points on those structures. optB88-vdW is close kin to rev-vdW-DF2, so their agreement shows little. RPBE has no dispersion, so it binds large fragments too weakly, to the slab and to each other. A star marks what is adsorbed. Energies are electronic, with no zero-point energy unless they say so. PET-MAD ran with D3 dispersion. The slab is Rh100, with its lowest 50 atoms held, in a cell of 1.57 nm² by 25 Å, with a dipole correction. Its k-mesh is 2×2 shifted for structures and 3×3 for energies, which are extrapolated from a Gaussian smearing of 0.2 eV. Each energy had a search for lower electronic states. rev-vdW-DF2's also tested for a magnet, and the other methods have spin only where it found one. In a bond or a structure the slab's atoms are marked (s) and the layer's (l), and z is from the slab's highest atom under the layer alone. Atoms count as bonded within 1.22 times the sum of their covalent radii plus 0.1 Å, and hollows of different stacking aren't told apart. Wavenumbers are with the slab held still, so by the reduced mass the stretch of a bond to one of its atoms is too low, by up to about half where that atom is much the lighter. The layer is held still too, so the stretch of a heavy atom's bond to one of its light atoms can be several times too low. The layer's copies are spectators, and whatever the equation names is added to them. Every structure has that same count, which stay whole on the slab but are arranged anew, and its energy is taken against the layer alone, as its own search arranged it, which needn't be the lowest way. What is added can squeeze the spectators into the rest of a small cell, which can cost more than on a wide face at this coverage. Only a metal atom that is added, bare or in a complex, may bond to spectators, and not if one of its ligands is their like. Any other bond to one counts as another species, and so as another step. Whether such a layer would form, or last at a process's temperature, isn't tested here.", "the_layer_alone_in_rev-vdW-DF2": {"copies_by_their_bonds": {"C to 1 Rh (×3); O to 1 Rh; O to 2 Rh": 2}}, "known_errors": ["Against 9 binding energies of H, O and small molecules on Ru, Rh and Ir, derived from measurements, the mean absolute error was 0.33 eV (29% of the mean size) in rev-vdW-DF2, 0.49 (43%) in r²SCAN+rVV10, 0.33 (29%) in optB88-vdW and 0.29 (25%) in RPBE. In rev-vdW-DF2, all of them were too strong. RPBE's error is mostly that of NH₃ and two alkanes, which it binds too weakly or not at all. In rev-vdW-DF2, 7 differences between them of over 0.2 eV (0.61 on average) were 25% off, and 100% had the right sign. So rev-vdW-DF2 missed our pass mark (0.2 eV and 25%, with differences under 50% off and 85% right in sign). Trends between faces are barely tested. No measured case had a halogen, a precursor or a large ligand, or was on Mo or a compound.", "That check is of clean faces. Among spectators only two values were checked, water's binding among O on Ru and CO's barrier to burning among O on Rh (with 0.44 of a layer, against the measured 0.5), and the mean absolute error was 0.18 eV (20% of the mean size) in rev-vdW-DF2, 0.33 (37%) in r²SCAN+rVV10, 0.18 (21%) in optB88-vdW and 0.27 (30%) in RPBE. These are too few for a pass.", "A lower arrangement may exist. A fragment that is no step's reactant has seldom had such a start.", "Of 161 random states and tops on covered faces, a search twice as long from another seed found one lower by over 0.1 eV for 29 (18%), by 1.12 eV at most, and only a higher one for 25. It found one for 1 of the 2 that had none.", "In 14 random cases with no spin in the narrower cells, VASP's r²SCAN+rVV10 gave the saddles' heights over their two ends within 0.008 eV of this program's on average (1.0% of their mean size), and 0.04 eV at worst."], "search": "The learned potential PET-MAD relaxed 73 starts, and then 32 changes to the lowest. Some were set aside, as a spectator broke up (3 starts); it bonded to a spectator (2 starts); it broke up (2 starts). Another learned potential relaxed the lowest again. DFT relaxed 4 of the proposed structures.", "reaction": "CH4(g) + H2O(g) → CH3O* + 1.5 H2(g)", "its_energy_eV": {"covered": {"rev-vdW-DF2": 0.82, "r²SCAN+rVV10": 0.77, "optB88-vdW": 0.73, "RPBE": 1.81, "range": "1.08 eV, 105% of their mean size (0.09 eV without RPBE)", "signs": "agree"}, "clean": {"rev-vdW-DF2": 0.84, "r²SCAN+rVV10": 0.79, "optB88-vdW": 0.76, "RPBE": 1.68}}, "rise_from_the_clean_face_eV": {"rev-vdW-DF2": -0.02, "r²SCAN+rVV10": -0.02, "optB88-vdW": -0.04, "RPBE": 0.13, "range": "0.17 eV, of values near zero (0.02 eV without RPBE)", "signs": "differ, but only by RPBE's"}, "in_rev-vdW-DF2": {"bonded": "O to 3 Rh", "bonded_on_the_clean_face": "O to 3 Rh", "bonds_to_the_slab_Å": {"O5–Rh(s)": [2.12, 2.16, 2.2]}, "own_bonds_Å": {"C1–H2": 1.1, "C1–H3": 1.1, "C1–H4": 1.1, "C1–O5": 1.43}, "bader_charge_e": -0.42, "bader_charges_e": {"C1": 0.46, "H2": 0.07, "H3": 0.02, "H4": 0.01, "O5": -0.98}, "work_function_eV": {"the_layer_alone": 4.63, "with_it": 4.42}, "wavenumbers_cm-1": "95 144 196 265 302 321 968 1118 1126 1397 1417 1441 2912 2988 3008", "to_the_nearest_spectators_Å": ["H4–H(l) 2.13", "H2–O(l) 2.29"], "structure_Å": "C1 0.00 0.00 2.70; H2 -0.21 1.07 2.86; H3 -0.83 -0.62 3.08; H4 0.94 -0.27 3.20; O5 0.14 -0.23 1.29; Rh(s) 0.17 -1.89 -0.16; Rh(s) -1.21 0.48 -0.18; Rh(s) 1.56 0.49 -0.16; H(l) 1.38 -2.34 2.92; O(l) -0.07 3.13 1.88"}, "notes": ["Some of the clean face's values are from a cell of another width."], "run_times": ["a search for a fragment's layers with the learned potential PET-MAD (226 atoms): 5,466 s on 16 vCPUs (AMD EPYC).", "anneals by molecular dynamics, and relaxations with a learned potential, and not DFT (128 atoms): 128 s on one shared H100.", "relaxations with a learned potential, and not DFT, 2 runs (128 to 133 atoms): 2 s each on one shared H100.", "rev-vdW-DF2 relaxation of a slab in our DFT code, 8 runs (128 to 133 atoms): 183 to 1,123 s each on 16 vCPUs (AMD EPYC, Intel Xeon).", "rev-vdW-DF2 single point on a slab in our DFT code, with a search for lower electronic states, 4 runs (128 to 133 atoms): 55 to 2,857 s each on 16 vCPUs (AMD EPYC, Intel Xeon).", "a search for a fragment's poses with the learned potential PET-MAD (105 atoms): 378 s on 16 vCPUs (Intel Xeon).", "a search for a fragment's poses among spectators with the learned potential PET-MAD (133 atoms): 1,210 s on 16 vCPUs (Intel Xeon).", "r²SCAN+rVV10 single point on a slab in our DFT code, with a search for lower electronic states, 2 runs (128 to 133 atoms): 434 to 554 s each on 16 vCPUs (AMD EPYC).", "optB88-vdW single point on a slab in our DFT code, with a search for lower electronic states, 2 runs (128 to 133 atoms): 114 to 296 s each on 16 vCPUs (AMD EPYC, Intel Xeon).", "RPBE single point on a slab in our DFT code, with a search for lower electronic states, 2 runs (128 to 133 atoms): 96 to 106 s each on 16 vCPUs (AMD EPYC).", "rev-vdW-DF2 force constants of an adsorbate by finite differences in our DFT code (133 atoms): 1,493 s on 16 vCPUs (Intel Xeon)."]}